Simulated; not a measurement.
{"formula": "CsH5P2O6", "space_group": "C2/c", "property": "point defect", "of": {"defect": "O vacancy", "site": ["O", "8f", 0.1712, 0.4742, 0.518]}, "method": {"name": "r²SCAN supercell at one k-point, searched from several starting structures in PBEsol, corrected for its size, and set against HSE06's band edges", "program": "VASP 6.6.1, with our DFT code for the band edges and the permittivity, and pydefect 0.10.1 for the correction", "known_error": "Seven anion vacancies' levels were 0.6 eV from measured ones on average; formation energies were 0.5 eV off for Schottky and Frenkel pairs, nearly all in halides, and a like calculation of neutral oxygen vacancies was 0.8 eV off."}, "notes": ["Only the nearest neighbours are listed, so longer bonds may be left out.", "The remaining notes are on the crystal's structure and ground state.", "The gap in r²SCAN is typically 20 to 30% too narrow, by our tests."], "caution": "Some of these results are doubtful; see the notes after them.", "values": {"stable_charges": null, "transition_levels": null, "formation_energy_with_fermi_level_at_valence_band_top_eV": null, "formation_energy_with_fermi_level_in_mid_gap_eV": null}, "structure": {"cell": {"a": 10.235, "b": 12.148, "c": 6.894, "beta": 119.06}, "sites": [["Cs", "4e", 0, 0.182, 0.25], ["H", "4e", 0, 0.9011, 0.25], ["H", "8f", 0.1396, 0.3449, 0.8696], ["H", "8f", 0.1879, 0.4325, 0.404], ["P", "8f", 0.2329, 0.4049, 0.0609], ["O", "8f", 0.1129, 0.0984, 0.9245], ["O", "8f", 0.1712, 0.4742, 0.518], ["O", "8f", 0.225, 0.3587, 0.2572]], "relaxed_in": "r²SCAN", "starting_structure": "a calculated one from the Materials Cloud three-dimensional crystals database, as copied in the data set Massive Atomic Diversity"}, "ground_state": {"method": "r²SCAN", "program": "our DFT code", "energy_above_hull_meV_per_atom": 19, "magnetic_order": "none"}, "notes_on_the_results": {"notes": ["By its imaginary polar vibration the perfect crystal would distort at 0 K, and these numbers are for the undistorted form.", "Charges from +2 to −4 were calculated, in a supercell of 112 atoms whose images lie 12.0 Å apart. There, at one mean-value k-point, away from Γ, VASP relaxed 19 defect structures with PBEsol, and then, with r²SCAN, the best at each charge that the defect held. A relaxation stops, often at its first step in the second functional, once it is predicted to gain under 4 meV more in the first or 8 meV in the second, and that gain is counted. One that runs out of steps may have up to 50 meV left. The size correction (after Kumagai and Oba) uses a static permittivity taken as 5 to over 200 by axis. In our DFT code's perturbation theory with r²SCAN a polar vibration is imaginary, at 111i cm⁻¹, so the crystal has no static permittivity of its own, and that vibration is taken as real and very soft. Of two sites it is on the one that is lowest at a charge of +2, by 0.50 eV in PBEsol. Its other charges were started only there, and on another site its levels may differ.", "The band edges are HSE06's, by our DFT code, 8.2 eV apart. Aligned by the mean electrostatic potential, HSE06's valence-band top lies 0.82 eV below r²SCAN's, and its conduction-band bottom 0.26 eV above r²SCAN's, whose gap is 7.13 eV with the supercell's settings. Unless it is said below, a deep level stays put while those edges move, so its depth changes by that edge's shift.", "The defect's levels aren't settled, since at a charge of −4 the whole cell rearranged.", "The study goes on without counting those runs of the defect, so none of the numbers below is settled. That leaves no calculated state at a charge of −4, though one there may be stable. It may lie far lower, so any formation energy below may be far too high, and any charge beyond those that were calculated is a guess. As the Fermi level rises through the gap, the defect's charge goes from +2 to 0, then −2, then −3. (+2/0) lies 3.71 eV above the valence-band top and 4.51 eV below the conduction-band bottom. It takes more than one electron at once (negative U), and there the charge +1 lies 1.29 eV higher. (0/−2) lies 5.63 eV above the valence-band top and 2.58 eV below the conduction-band bottom. It takes more than one electron at once (negative U), and there the charge −1 lies 0.77 eV higher. (−2/−3) lies 7.93 eV above the valence-band top and 0.28 eV below the conduction-band bottom.", "At a charge of +2, one H atom nearby moves 1.9 Å away from the site, and then has 1 O at 1.04 Å. At a charge of 0, one H atom nearby moves 1.1 Å, into the empty site, and then has 1 P at 1.41 Å. At a charge of −2, one H atom nearby moves 2.1 Å towards the site, and then has 1 H at 0.76 Å, while one other H atom moves 1.6 Å. At a charge of −3, with one unpaired electron and 45% of the atoms' spin on one P, one H atom nearby moves 2.0 Å towards the site, and then has 1 H at 0.75 Å, while 2 other H atoms move 1.1 to 1.3 Å.", "Formation energy, not settled: 0.35 eV with the Fermi level in mid-gap (−7.06 eV at the valence-band top and −5.09 eV at the conduction-band bottom), with a chemical potential, counted from the element at 0 K, of −3.26 eV for O, in equilibrium with solid PH₃ from our own calculations, solid CsH₂PO₄ from the Materials Project, solid P₁₅H (structure by analogy) and solid CsH₅P₂O₈ from the Materials Project. By these energies the crystal can't form from H₂ and O₂ at 1000 K and 1 bar (−0.71 eV for H and −1.10 eV for O), so, of the growths that its competing phases allow, the one that needs the least of those gases is taken, whether or not it is the best. Where the energy is below zero, the defect would form until it had moved the Fermi level. These energies put the crystal 19 meV per atom above its competing phases of other formulas, which is within the functional's error, so it is taken as level with them, which narrows the chemical potentials' range or fixes them.", "At a charge of −3 the defect can capture a hole from the valence-band top, which frees 7.93 eV. Its luminescence isn't settled, since its levels aren't, so these numbers are only for information. The atoms then move, by 7.9 amu^½ Å in mass-weighted distance, and give 1.62 eV to phonons, so the emission peaks at 6.31 eV. Of that relaxation, 0.77 eV is the correction for the cell's size, mostly for the ions' polarisation beyond it. The motion and its forces are only those within the cell. By the forces that set off that motion, the phonons' mean energy is 122 meV, and so the Huang–Rhys factor is 13. That makes the band 1.04 eV wide at half its height in the cold, and 1.05 eV at 300 K. The two states' parabolas cross 6.1 eV up, which is the classical barrier to capture without light. Any error in HSE06's gap passes into these energies.", "At a charge of 0 and −4 at least one starting structure didn't settle, or rearranged the whole cell, and is left out. It didn't settle on every site, so a lower one may have been missed. That near the conduction-band bottom, and at so high a charge, (−2/−3) may not lie in the gap at all, given the error of the correction for the cell's size. At a charge of −3 the defect has more electrons than its kind usually holds. The extra electrons may be trapped on the host's atoms beside it, and no run shows whether they would be lower if trapped far away.", "These further numbers aren't settled. A state at a charge of −4 isn't counted, since the whole cell rearranged. If it is counted, then by r²SCAN's own states, at +2, +1, 0, −1, −2, −3 and −4, (−2/−4) lies 1.55 eV below the conduction-band bottom."]}, "run_times": {"this_property": ["Our DFT code, r²SCAN single point (28 atoms, 36 k-points): 10 s on 4 vCPUs (Intel Xeon).", "Our DFT code, HSE06 single point with band energies (28 atoms, 18 k-points, bands at 1 k-point): 47 s on 16 vCPUs (Intel Xeon).", "Our DFT code, r²SCAN single point with band energies (28 atoms, 75 k-points, bands at 4 k-points): 6 s on 16 vCPUs (Intel Xeon).", "Our DFT code, r²SCAN DFPT Γ-point phonons, permittivity and Born charges with their ground state (28 atoms, 36 k-points, further k-points of its own for the field's response): 38 s on 16 vCPUs (AMD EPYC).", "pydefect, finite-size charge corrections, 26 runs: 4 to 9 s each on 4 vCPUs (AMD EPYC), summing to 2.9 min.", "Its runs, timed or not, include those on the perfect crystal, and any on an element, but not those behind its hull of competing phases."]}}